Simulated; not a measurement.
{"formula": "Y3NiSi3", "space_group": "Imm2", "property": "plasma frequency and Fermi velocity", "method": {"name": "r²SCAN", "program": "The DFT code and BoltzTraP2 26.3.1", "known_error": "In our tests on 28 metals, its plasma frequencies missed the measured ones by 13% in the median and were mostly too high, most of all in the magnets Fe and FeSn, at 1.7 and 2.6 times the measured."}, "notes": ["BoltzTraP2 interpolated the bands from 282 irreducible k-points. The sums over the Fermi surface are at 300 K, without spin–orbit coupling. The plasma frequency is Drude's, unscreened. All electrons are taken to have one mean free path λ, which isn't calculated. Correlations that make electrons heavier are left out.", "These are the figures of the magnetic order that is given, and can change much with that order."], "caution": "The crystal's structure or ground state is in some doubt; see the notes after the results.", "values": {"plasma_frequency_eV": 2.49, "rms_fermi_velocity_1e5_m_per_s": 3.03, "resistivity_times_mean_free_path_1e-16_ohm_m2": 25.3, "lowest_plasma_frequency_eV": 1.79, "highest_plasma_frequency_eV": 3.06, "resistivity_times_mean_free_path_along_best_axis_1e-16_ohm_m2": 17.4, "resistivity_times_mean_free_path_along_worst_axis_1e-16_ohm_m2": 47.0, "spin_polarisation_of_current_percent": 31}, "structure": {"cell": {"a": 3.928, "b": 4.15, "c": 17.479}, "sites": [["Y", "2a", 0, 0, 0], ["Y", "2a", 0, 0, 0.3665], ["Y", "2b", 0, 0.5, 0.6793], ["Ni", "2b", 0, 0.5, 0.1147], ["Si", "2a", 0, 0, 0.5452], ["Si", "2a", 0, 0, 0.8248], ["Si", "2b", 0, 0.5, 0.2405]], "relaxed_in": "r²SCAN", "starting_structure": "a calculated one from the Materials Project"}, "ground_state": {"method": "r²SCAN", "program": "dft", "energy_above_hull_meV_per_atom": 52, "magnetic_order": "ferromagnetic", "kind_of_order_is_decided_in_this_method": false}, "notes_on_the_results": {"notes": ["The plasma frequency is 3.06 eV along a, 2.47 along b and 1.79 along c, with a root mean square of 2.49.", "The resistivity times λ is 17.4 × 10⁻¹⁶ Ω m² along a, 25.0 along b and 47.0 along c, with a harmonic mean of 25.3.", "The mean plasma frequency is 2.02 eV for the majority spin and 1.46 eV for the minority spin, which add in squares. In these sums the two spins have 0.32 and 0.20 states per eV and atom, with root-mean-square velocities of 3.14 and 2.85 × 10⁵ m/s. With one relaxation time, the current's spin polarisation is 31%, in favour of the majority spin.", "The remaining notes are on the crystal's structure and ground state.", "The crystal lies 52 meV per atom above another structure of this formula, one from our own calculations in space group C2/m.", "The magnetic order is undecided, since the lowest states are too close to rank with confidence. DFT often gives a metal weak moments that the real one lacks, so this one's may not be real."]}, "run_times": {"this_property": ["r²SCAN single point with band energies, 3 runs (7 atoms, 640 k-points, spin-polarised): from 21 s (bands at 282 k-points) to 46 s (bands at 320 k-points) on 16 vCPUs (AMD EPYC), summing to 90 s.", "BoltzTraP2, band interpolation and Boltzmann transport, 2 runs (7 atoms, 12 bands): 3 s (98 irreducible k-points) and 4 s (282 irreducible k-points) on 4 vCPUs (Intel Xeon).", "Together these used 24 vCPU-minutes."]}}